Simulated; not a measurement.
{"series": "Impurities in place of O in the middle of the oxide, in a stack of monoclinic HfO₂(001) between TaC(001) electrodes, by the element", "what_changes": "the element", "about": "These values are gathered from the members' own records, and the series may have further members that aren't given here. A pair of members is compared in the methods that have both. The methods disagree on it if two put it in opposite orders, each by more than any stated margin, and it's otherwise too close to tell if one is within that margin. Signs are counted likewise. A percentage is null where the mean size is within the margin. Agreement between methods doesn't show that they're right.", "quantities": [{"quantity": "the formation energy at the electrode's Fermi level, with atoms from their elements, in eV", "methods_and_checks": ["Plane-wave PAW DFT, with waves that fade out about a cutoff of 510 eV and end at 561, a shifted 2×2×1 k-mesh and 0.2 eV of Gaussian smearing, extrapolated to none. The meta-GGA r²SCAN relaxed all the atoms, and so did the screened hybrid HSE06 for a defect that was put over 3.5 Å into the oxide. The other values, with the meta-GGA LAK's and the GGA PBEsol's, are single points on r²SCAN's structures. Each functional's last run had a search for lower electronic states, and a free spin unless a note says otherwise. A hybrid gives the oxide the widest gap of these, and is the least suited to the metal. Against 10 measured barriers for electrons, in stacks with stoichiometric interfaces, HSE06 was 1.34 eV off on average (42% of their size), mostly too low. That failed our check, as it did no better between like cases than predicting no change. Against 8 measured barriers for electrons, in stacks with oxidised interfaces, HSE06 was 0.80 eV off on average (25% of their size), mostly too low. That failed our check, as it did no better between like cases than predicting no change. A defect's shift of the barrier had the measured sign in 9 of 9 cases in HSE06, as a median over sites, though 7 of those medians were under 0.1 eV. No formation energy or size of a shift was checked. The cell is neutral, so any charge on the defect comes from the electrodes, whose Fermi level sets it. Every value is for this cell's 7.5 × 10¹³ defects per cm², with no correction to a lone defect. Inside the oxide that density favours smaller charges, lowers a positive defect's levels and raises a negative one's. No value has vibrations or temperature. The electrode has drawn O outwards, so that the oxide's outer layers are rebuilt and have O vacancies of their own. The site lies 9.0 Å from the electrode's outer plane at interface 1, in the monoclinic HfO₂, where O214 had three Hf."], "members": [{"member": "F", "note": "Its charge state is +1 in HSE06, LAK and r²SCAN.", "HSE06": 1.04, "LAK": 1.18, "r²SCAN": 1.07}, {"member": "N", "note": "Its charge state is −1 in HSE06, LAK and r²SCAN.", "HSE06": 3.01, "LAK": 2.9, "r²SCAN": 2.97}], "agreement": {"margin": 0.05, "all methods": {"on_each_member's_sign": {"agree": 2, "disagree": 0}, "on_each_pair's_order": {"agree": 1, "disagree": 0}}, "LAK against HSE06": {"on_each_member's_sign": {"agree": 2, "disagree": 0}, "on_each_pair's_order": {"agree": 1, "disagree": 0}, "mean_difference": 0.015, "mean_absolute_difference_as_percent_of_the_mean_size": 6.2, "mean_absolute_difference_in_changes_between_members_as_percent_of_their_mean_size": 12.7}, "r²SCAN against HSE06": {"on_each_member's_sign": {"agree": 2, "disagree": 0}, "on_each_pair's_order": {"agree": 1, "disagree": 0}, "mean_difference": -0.005, "mean_absolute_difference_as_percent_of_the_mean_size": 1.7, "mean_absolute_difference_in_changes_between_members_as_percent_of_their_mean_size": 3.6}}}]}